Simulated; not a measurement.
{"formula": "Ti", "space_group": "P6/mmm", "property": "dilute substitutional solute", "of": {"solute": "Cu"}, "method": {"name": "r²SCAN supercell, relaxed in a fixed cell and corrected for its strain", "program": "dft", "known_error": "In pure non-magnetic metals, plain r²SCAN missed 22 measured heats of solution by 0.13 eV on average and up to 0.5, 32 changes of volume by 0.6 Å³ and up to 3.8, with transition metals' the worst, and 18 bindings with a vacancy by 0.07 eV and up to 0.2, and all three heats at saturation were 0.3 to 0.7 eV too high; no magnet was checked in this functional."}, "notes": ["An element's sites are numbered in the order in which the structure lists them."], "caution": "The crystal's structure or ground state is in some doubt; see the notes after the results.", "structure": {"cell": {"a": 4.604, "c": 2.802}, "sites": [["Ti", "1a", 0, 0, 0], ["Ti", "2d", "1/3", "2/3", 0.5]], "relaxed_in": "r²SCAN", "starting_structure": "a calculated one from the Materials Project"}, "values": {"replaces": "Ti", "site": ["Ti", "2d", "1/3", "2/3", 0.5], "heat_of_solution_from_its_element_eV": 0.47, "heat_of_solution_at_saturation_eV": 0.81, "change_of_volume_Å3_per_solute_atom": -5.1}, "ground_state": {"method": "r²SCAN", "program": "dft", "energy_above_hull_meV_per_atom": 0, "magnetic_order": "ferrimagnetic", "kind_of_order_is_decided_in_this_method": false}, "notes_on_the_results": {"notes": ["One atom of Cu took the place of one of Ti in a ferrimagnetic supercell of 48 atoms that repeats every 9.7 Å, and the atoms were relaxed in the fixed cell. Each of two unlike sites was calculated.", "Its heat of solution on Ti2 is 0.47 eV, counted from fcc Cu (space group Fm-3m). The heat would be 0.68 eV on Ti1. At saturation the heat on Ti2 is 0.81 eV, with a chemical potential, counted from the element at 0 K, of −0.35 eV for Cu, in equilibrium with solid Ti₂Cu from the Materials Project. The higher the heat at saturation, the less dissolves.", "With the Cu on Ti2, relaxing moves the nearest atoms: 11 Ti by 0.05 Å inwards on average. The Cu stays on the site, and as nearest neighbours has 11 Ti at 2.58 to 2.99 Å. By the cell's stress and the host's bulk modulus, each atom of Cu would shrink the crystal by 5.1 Å³, or 30% of a mean atom's volume. The Cu has next to no moment. It changes the crystal's net moment by −0.60 μB.", "On Ti1 the Cu would change the volume by −6.5 Å³, and has 14 Ti at 2.81 to 2.99 Å.", "No site between the atoms was calculated. Each cell was relaxed again after the Cu had been pushed 0.3 Å off its place, so that no symmetry could hold it. That gained no more than 0.02 eV. A lower form may still have been missed. Zero-point motion and the entropy of vibrations are left out.", "The remaining notes are on the crystal's structure and ground state.", "The magnetic order is undecided, since the lowest states are too close to rank with confidence. DFT often gives a metal weak moments that the real one lacks, so this one's may not be real."]}, "run_times": {"this_property": ["Choice of a supercell: 4 s on 16 vCPUs (AMD EPYC).", "r²SCAN single point (3 atoms, 3,072 k-points, spin-polarised): 35 s on 16 vCPUs (AMD EPYC).", "r²SCAN single point, 8 runs (spin-polarised): from 34 s (3 atoms, 3,072 k-points) to 7.7 min (48 atoms, 192 k-points) on 16 vCPUs (AMD EPYC), summing to 17 min.", "r²SCAN relaxation in a fixed cell, 6 runs (48 atoms, 3×3×3 k-mesh, spin-polarised): from 39 s to 4.5 min (both of those: 5 steps) on 16 vCPUs (AMD EPYC), summing to 14 min.", "Together these used 8.5 vCPU-hours.", "Its runs, timed or not, include those on the perfect crystal, but not any shared ones behind its elements' energies and its competing phases."]}}